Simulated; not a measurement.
{"step": "cyclo[C(CH3)(SiI)CHCHCHCH]* → (MeCp)* + SiI*", "abbreviations": {"MeCp": "methylcyclopentadienyl, C6H7"}, "face": "PtSi(011)", "about": "Part of a network of reactions for the thermal atomic layer deposition of PtSi on itself. The slab was cut from the crystal at rev-vdW-DF2's lattice (a = 5.657, b = 3.626, c = 5.967 Å), and is 8.2 Å thick, with its lowest 50% of atoms held and Si outermost. In rev-vdW-DF2 it had the lowest surface energy of 37 endings of 9 low-index faces that aren't polar, each in its smallest cell, at chemical potentials midway between those of the film's equilibria with its two neighbouring solids. In rev-vdW-DF2's tests of this slab with Cl, CO and an adatom, a finer k-mesh than the energies' moved an energy of adsorption by up to 0.02 eV (1.4%), and more held layers by 0.11 eV (9.7%), where the percentages are of those energies' mean size.", "method": "Plane-wave PAW DFT in our DFT code. rev-vdW-DF2 made the structures and vibrations, from starts that learned potentials proposed, and r²SCAN+rVV10, optB88-vdW and RPBE are single points on those structures. optB88-vdW is close kin to rev-vdW-DF2, so their agreement shows little, and RPBE has no dispersion, so it binds large fragments too weakly. A star marks what is adsorbed. Each fragment is alone in its cell on a clean face, where a film that grows is crowded and rough. Energies are electronic, with no zero-point energy unless they say so. The slab is Pt48Si48, with its lowest 48 atoms held, in a cell of 1.58 nm² by 27.5 Å, with a dipole correction. Its k-mesh is 2×2 shifted for structures and 2×2 shifted for energies, which are extrapolated from a Gaussian smearing of 0.2 eV. Each energy had a search for lower electronic states. rev-vdW-DF2's also tested for a magnet, and the other methods have spin only where it found one. Wavenumbers are with the slab held still, so by the reduced mass the stretch of a bond to one of its atoms is too low, by up to about half where that atom is much the lighter. Reactants and products are each at their lowest found, and apart, from runs that aren't among those timed here. Atoms count as bonded within 1.22 times the sum of their covalent radii plus 0.1 Å, and hollows of different stacking aren't told apart.", "search": "The learned potential PET-MAD began 18 scans and 40 guesses with the bonds half made, and refined the lowest, which it also tried at 24 other places. Another learned potential climbed from 32 copies of the lowest tops. DFT tried 4 of the lowest paths, and a lower one may exist. Moves between sites and conformers are taken to be faster than the step. One calculator jumped between all these structures, which is the likely cause of any warning on its trajectory's energy.", "known_errors": ["Against 15 barriers of small molecules on Ru, Rh, Ir and NiAl, derived from measurements (three are those of functionals that match molecular beams, one of them RPBE), the mean absolute error was 0.41 eV (46% of the mean size) in rev-vdW-DF2, 0.50 (55%) in r²SCAN+rVV10, 0.35 (39%) in optB88-vdW and 0.16 (18%) in RPBE. On average rev-vdW-DF2 put the 7 from the gas 0.56 eV (77%) too low, the 5 splittings on the surface 0.29 eV (31%) too low and the 3 recombinations 0.28 eV (22%) too high. In rev-vdW-DF2, 29 differences between them of over 0.2 eV (0.87 on average) were 58% off, and 86% had the right sign. So rev-vdW-DF2 missed our pass mark (0.2 eV and 25%, with differences under 50% off and 85% right in sign). RPBE met it. Trends between faces are barely tested. No measured case had a halogen, a precursor or a large ligand, or was on Mo or a silicide.", "A random 162 steps were searched again on PET-MAD alone, about three times as hard and from another seed. In rev-vdW-DF2 its top was over 0.1 eV lower (about 14% of a typical barrier) in 24, and that much higher in 11. Only 10 of the lower ones were converged saddles that lead to the products, and those were at most 0.5 eV lower.", "As a test of the program alone, VASP made r²SCAN+rVV10 single points on the same structures for 1099 steps of smaller fragments without spin. Its barriers differed from our DFT code's by a mean 0.004 eV (0.6% of their mean size), and by at most 0.03."], "outcome": "The top is a saddle that was converged on DFT's forces, with a negative curvature along its mode. DFT relaxations from its two sides gave the structures before and after it. Those could stop at 0.05 eV/Å, so either may be a shelf and no true minimum. The saddle's mode hardly changes the reacting C–Si distance, so it's mainly another motion, such as a turn, a slide or an approach to the slab.", "top_above_the_reactants_eV": {"rev-vdW-DF2": 0.9, "r²SCAN+rVV10": 0.99, "optB88-vdW": 0.84, "RPBE": 0.76, "range": "0.23 eV, 26% of their mean size (0.15 eV without RPBE)"}, "reaction_energy_eV": {"rev-vdW-DF2": -0.02, "r²SCAN+rVV10": 0.01, "optB88-vdW": -0.03, "RPBE": -0.32, "range": "0.33 eV, of values near zero (0.04 eV without RPBE)", "signs": "too near zero to tell"}, "rates": {"about": "By transition-state theory, at kT/h over the highest in free energy of the top and the two sides, with no tunnelling, diffusion or count of equivalent paths. Where two fragments meet, a constant is per site, and is to be multiplied by both coverages. The adsorbate's atoms vibrate harmonically on a rigid slab, with imaginary modes and those under 50 cm⁻¹ raised to that, which understates the entropy of what is loosely bound.", "°C": [200, 300, 400], "forward": {"rev-vdW-DF2_zero_point_change_to_the_top_eV": -0.02, "rev-vdW-DF2_prefactor_over_the_top_at_300_°C_per_s": "1.8e+13", "log10_rate_constant_per_s": {"rev-vdW-DF2": [3.8, 5.5, 6.7], "r²SCAN+rVV10": [2.9, 4.7, 6.0], "optB88-vdW": [4.4, 6.0, 7.1], "RPBE": [5.3, 6.7, 7.7], "range": [2.4, 2.0, 1.7], "range_without_RPBE": [1.5, 1.3, 1.1]}}, "backward": {"rev-vdW-DF2_zero_point_change_to_the_top_eV": 0.01, "rev-vdW-DF2_prefactor_over_the_top_at_300_°C_per_s": "3.1e+12", "log10_rate_constant_per_s": {"rev-vdW-DF2": [2.5, 4.3, 5.5], "r²SCAN+rVV10": [2.0, 3.8, 5.1], "optB88-vdW": [3.1, 4.8, 5.9], "RPBE": [0.8, 2.9, 4.3], "range": [2.3, 1.9, 1.6], "range_without_RPBE": [1.1, 1.0, 0.8]}}}, "in_rev-vdW-DF2": {"apart": {"cyclo[C(CH3)(SiI)CHCHCHCH]*": "Si to 2 Pt; I to 1 Si; C to 1 Si (×2)", "(MeCp)*": "C to 1 Si (×2); C to 1 Pt", "SiI*": "Si to 2 Pt and 1 Si"}, "along_the_path": {"before": {"eV_against_the_top_on_the_structures_mesh": -0.27, "parting_C5–Si6_Å": 1.97, "bonded": "Si to 1 Pt and 1 Si; C to 1 Si"}, "top": {"eV_against_the_top_on_the_structures_mesh": 0.0, "parting_C5–Si6_Å": 1.99, "bonded": "Si to 1 Pt and 1 Si; I to 1 Si; C to 1 Si"}, "after": {"eV_against_the_top_on_the_structures_mesh": -0.85, "parting_C5–Si6_Å": 3.4, "bonded": "Si to 2 Pt and 1 Si; I to 1 Si; C to 1 Si"}}, "at_the_top": {"bonds_to_the_slab_Å": {"Si6–Si(s)": [2.37], "Si6–Pt(s)": [2.39], "I7–Si(s)": [2.94], "C8–Si(s)": [2.0]}, "own_bonds_Å": {"C1–C5": 1.54, "C5–Si6": 1.99, "Si6–I7": 2.74, "C5–C8": 1.54, "C8–C10": 1.46, "C10–C12": 1.39, "C5–C14": 1.48, "C12–C14": 1.4}, "bader_charge_e": -0.07, "bader_charges_e": {"C1": 0.03, "C5": -0.51, "Si6": 1.08, "I7": -0.29, "C8": -0.52, "C10": -0.04, "C12": -0.01, "C14": -0.07}, "work_function_eV": {"clean": 5.07, "with_it": 4.36}, "d_band_centre_of_the_bonded_atoms_when_clean_eV": -3.28, "largest_move_of_a_slab_atom_Å": 0.14, "wavenumbers_cm-1": "53i 35 61 73 77 102 155 198 220 228 292 304 321 347 416 534 593 733 760 775 795 841 913 920 961 1000 1015 1038 1076 1089 1151 1216 1295 1354 1394 1430 1435 1441 2933 2979 3000 3023 3098 3106 3120", "structure_Å": "C1 0.00 0.00 3.83; H2 -0.18 1.08 3.70; H3 -0.88 -0.44 4.32; H4 0.87 -0.14 4.50; C5 0.30 -0.68 2.48; Si6 -1.30 -0.61 1.29; I7 -2.91 1.39 2.26; C8 1.60 -0.12 1.85; H9 1.86 0.91 2.15; C10 2.60 -1.16 2.05; H11 3.65 -1.05 1.81; C12 1.98 -2.35 2.41; H13 2.47 -3.32 2.50; C14 0.61 -2.12 2.62; H15 -0.10 -2.85 2.99; Pt(s) -0.98 -0.16 -1.04; Si(s) -1.27 -2.64 0.07; Si(s) -3.56 3.01 -0.10; Si(s) 1.32 0.06 -0.12"}}, "notes": ["Past the top further bonds part, to give (MeCp)* + I* + Si*, so the path doesn't end at the equation's products, and any backward rate follows only from detailed balance."], "run_times": ["a search for a fragment's poses with the learned potential PET-MAD (111 atoms): 684 s on 16 vCPUs (AMD EPYC).", "a search for a step's saddles with the learned potential PET-MAD (111 atoms): 2,328 s on 16 vCPUs (Intel Xeon).", "rev-vdW-DF2 search for a saddle and its ends in our DFT code, with the learned potential PET-MAD choosing the steps, 2 runs (111 atoms): 1,173 to 1,245 s each on 16 vCPUs (AMD EPYC, Intel Xeon).", "rev-vdW-DF2 relaxation of a slab in our DFT code (96 atoms): 43 s on 16 vCPUs (AMD EPYC).", "rev-vdW-DF2 single point on a slab in our DFT code, with a search for lower electronic states, 3 runs (96 to 111 atoms): 36 to 591 s each on 16 vCPUs (AMD EPYC, Intel Xeon).", "r²SCAN+rVV10 single point on a slab in our DFT code, with a search for lower electronic states, 2 runs (96 to 111 atoms): 139 to 413 s each on 16 vCPUs (AMD EPYC, Intel Xeon).", "optB88-vdW single point on a slab in our DFT code, with a search for lower electronic states, 2 runs (96 to 111 atoms): 39 to 81 s each on 16 vCPUs (AMD EPYC, Intel Xeon).", "RPBE single point on a slab in our DFT code, with a search for lower electronic states, 2 runs (96 to 111 atoms): 25 to 132 s each on 16 vCPUs (AMD EPYC, Intel Xeon).", "searches for saddles and their ends with a learned potential, and not DFT (111 atoms): 30 s on one shared H100.", "rev-vdW-DF2 force constants of an adsorbate by finite differences in our DFT code, 3 runs (111 atoms): 819 to 2,465 s each on 16 vCPUs (AMD EPYC, Intel Xeon)."]}